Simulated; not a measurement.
{"formula": "YCu5S4", "space_group": "Immm", "property": "relaxed structure and formation energy", "method": {"name": "r²SCAN", "program": "dft", "known_error": "On compounds other than oxides and halides in our tests, it missed measured formation enthalpies by 0.06 eV per atom and volumes by 1.6% on average. Its competing phases and elements may have used any of our builds. Put on one zero, their energies agreed within 0.13 meV per atom in nine of ten, but about one magnetic run in fifty ended in another state."}, "notes": ["A learned potential took the relaxation's first steps, and DFT finished it. No distortion of lower symmetry was looked for, except any that an order of spins or orbitals brings, so the crystal may be unstable against one.", "The hull is built from a list of measured and predicted phases of these elements, in the same method. Most of those were relaxed by a learned potential and then loosely by DFT, which in a few left the potential's cell as it was.", "In our tests the cohesive energies of 22 transition metals missed by 0.4 eV per atom on average, and a compound carries its elements' errors in proportion.", "A label such as Cu1 counts that element's sites, in the structure's order.", "The formation energy is relative to hcp Y (ferromagnetic in r²SCAN, unlike the real metal; the moments lower that metal by about 40 meV per Y atom), fcc Cu and orthorhombic S₈.", "Our list of phases has no other structure of this formula, so none was compared.", "r²SCAN puts Cu's and Ag's filled d levels too high, so such a compound's gap is typically 0.6 to 1.1 eV too narrow, and can close."], "caution": "Some of these results are doubtful; see the notes after them.", "values": {"formation_energy_eV_per_atom": -0.682, "energy_above_hull_meV_per_atom": 95, "cohesive_energy_eV_per_atom": 4.22, "band_gap_eV": 0.48, "gap_is_direct": true, "least_direct_gap_eV": 0.48, "density_g_per_cm3": 5.41, "volume_Å3_per_atom": 16.42, "magnetic_order": "none", "dimensions_of_bonding": 3, "is_polar": false, "nearest_neighbours_Å": {"Cu–S": 2.32, "Y–S": 2.71}, "neighbours": {"Y": "6 S (4 at 2.71 and 2 at 2.79 Å) and 8 Cu at 3.28 Å [YS₆ octahedron]", "Cu1": "4 S at 2.45 Å [CuS₄ square, angles 78 to 102°]", "Cu2": "4 S (1 at 2.32, 1 at 2.37 and 2 at 2.43 Å), 3 Cu (2 at 2.63 and 1 at 2.82 Å) and 2 Y at 3.28 Å [CuS₄ tetrahedron, angles 103 to 113°]", "S1": "4 Cu (2 at 2.32 and 2 at 2.45 Å) and 2 Y at 2.71 Å", "S2": "6 Cu (2 at 2.37 and 4 at 2.43 Å) and 1 Y at 2.79 Å"}, "shortest_distances_of_other_pairs_Å": {"Y–Y": 3.81}, "lowest_mixture_of_other_formulas": [{"formula": "YCu3S3", "space_group": "R-3", "share_of_atoms": 0.7, "formation_energy_eV_per_atom": -1.014, "structure_is_from": "the Materials Project"}, {"formula": "Cu3S2", "space_group": "P-42_1m", "share_of_atoms": 0.25, "formation_energy_eV_per_atom": -0.267, "structure_is_by_analogy": true}, {"formula": "Cu", "share_of_atoms": 0.05}], "energy_above_that_mixture_meV_per_atom": 95}, "structure": {"cell": {"a": 3.81, "b": 6.932, "c": 12.438}, "sites": [["Y", "2a", 0, 0, 0], ["Cu", "2d", 0.5, 0, 0.5], ["Cu", "8l", 0, 0.2966, 0.3182], ["S", "4h", 0, 0.222, 0.5], ["S", "4i", 0, 0, 0.2241]], "relaxed_in": "r²SCAN", "before_relaxation": {"source": "a calculated one from the Alexandria database", "space_group": "Immm", "cell": {"a": 3.835, "b": 6.958, "c": 12.52}, "sites": [["Y", "2a", 0, 0, 0], ["Cu", "2d", 0.5, 0, 0.5], ["Cu", "8l", 0, 0.2994, 0.3194], ["S", "4h", 0, 0.2204, 0.5], ["S", "4i", 0, 0, 0.2247]]}}, "notes_on_the_results": {"notes": ["With a gap as narrow as this crystal's, r²SCAN can put the wrong valley lowest, as it does in Ge.", "Through its 6 S, Y shares edges with 2 Y and 10 Cu, and corners with 8 Cu. Through its 4 S, Cu1 shares edges with 2 Y and 2 Cu, and corners with 4 Y and 8 Cu (Cu–S–Cu 98°). Through its 4 S, Cu2 shares edges with 2 Y and 3 Cu, and corners with 1 Y and 12 Cu (Cu–S–Cu 98 to 155°).", "No moments survive from a start with parallel spins.", "The band gap is direct, at Γ."]}, "run_times": {"relaxation_and_ground_state": ["The learned potential PET-MAD, first guess at the structure, which DFT may not use (10 atoms): 14 s on 4 vCPUs (Intel Xeon).", "r²SCAN single point, 3 runs (10 atoms): from 18 s (72 k-points, spin-polarised) to 23 s (240 k-points) on 4 vCPUs (Intel Xeon), summing to 64 s.", "r²SCAN relaxation (10 atoms, 120 k-points, 6 steps): 29 s on 4 vCPUs (Intel Xeon).", "r²SCAN single point with band energies (10 atoms, 135 k-points, bands at 135 k-points): 6 s on 16 vCPUs (Intel Xeon).", "r²SCAN single point with band energies, 2 runs (10 atoms, 135 k-points): 13 s (bands at 18 k-points) and 15 s (bands at 13 k-points) on 4 vCPUs (Intel Xeon).", "Together these used 11 vCPU-minutes."]}}